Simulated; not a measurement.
{"material": "amorphous SiO₂/largely crystalline HfO₂ with an oxide layer of 75% Pr and 25% Sr", "family": "dipole layers between amorphous silica and largely crystalline hafnia", "design": {"dopant": "Sr", "codopant": "Pr", "share": 75}, "added_cations_1e14_per_cm2": {"Pr": 5.44, "Sr": 1.81}, "method": "Learned potentials made this structure. NEP89 quenched the two films, and PET-MAD relaxed them, and then, with every mass set to 25 u, melted the middle of the stack at 5000 K, held it at 3200 K for 4.5 ps, cooled it to 1400 K in 9 ps and then to 100 K, and relaxed it. r²SCAN in our DFT code at 500 eV (PAW, Γ point, dipole correction) then relaxed it for up to 12 steps, towards 0.12 eV/Å. Atoms tagged 0 stayed where the potentials put them, and those tagged 2 moved as one body. The undoped stacks' and crystalline oxides' values were calculated beforehand in our DFT code, with the same PAW files. A threshold shift is the vacuum step of a blank, which is the same stack with a layer of HfO₂, less this stack's. The learned potential is poor for open 4f shells, so it melted La in place of Pr, and only the DFT relaxation tells the two apart. There Pr is trivalent, with its 4f electrons held in the core, so their levels are left out of the gap.", "check_against_measurements": "This method missed its check: for six elements, differences between mean shifts were 0.32 V off, where 0.25 was allowed and predicting no change gives 0.44. That supports a large change's direction, and not its size. The other quantities are unchecked. No measured shift was compared for Pr. Measured with Sr alone, in other stacks: the most negative of five caps of unknown dose (Kirsch et al., Applied Physics Letters, 2008), whose shifts were 0.25 to 0.6 V in size (Sivasubramani et al., VLSI Symposium 2007).", "limits": "There is no silicon channel, gate metal or fixed charge, and the layer was put at the interface by hand. The potentials have no explicit long-range electrostatics. PET-MAD's energies favour large dipoles more than r²SCAN's do, so it probably exaggerates differences between layers. The slab's free faces can set its gap. The melt's height is fixed by an assumed volume for each oxide, which the added thickness mostly repeats.", "note": "This is one small glass. Its step scatters from glass to glass by 0.6 to 1.2 V, depending on the layer, so only the mean of many is a prediction. A state's shares are as our DFT code divides it among the atoms, and another division would give other shares.", "caution": "Some of these results are doubtful; see the notes after them.", "zero_of_the_shifts": "The blank only adds HfO₂ to HfO₂, which should shift nothing, yet its vacuum step lies 0.26 ± 0.05 V from that of the stack with no layer, for an unknown cause. So the zero of these shifts is unsure by about that much, and those from the blank were mostly more negative than the measured ones.", "threshold_shift_of_all_cells_V": {"mean": -0.801, "standard_error": 0.067, "cells": 128, "mean_from_the_stack_with_no_layer": -0.536}, "r2SCAN": {"vacuum_step_hafnia_less_silica_eV": -1.46, "slab_gap_eV": 4.015, "highest_filled_state_shares": {"Si": 0.02, "O": 0.96, "Hf": 0.0, "Pr": 0.02, "Sr": 0.0}, "lowest_empty_state_shares": {"Si": 0.01, "O": 0.47, "Hf": 0.17, "Pr": 0.31, "Sr": 0.03}, "threshold_shift_V": -0.02, "largest_force_left_eV_per_angstrom": 0.091, "dopants": {"Pr": {"effective_coordination_number": 4.83, "oxygen_bond_angstrom": 2.356, "share_of_its_oxygens_on_Si": 0.35, "share_of_its_oxygens_on_Hf": 0.65}, "Sr": {"effective_coordination_number": 5.51, "oxygen_bond_angstrom": 2.548, "share_of_its_oxygens_on_Si": 0.62, "share_of_its_oxygens_on_Hf": 0.46}}, "Si_O_Si_bridges": 43, "oxygens_on_one_Si": 10, "O_O_bonds": 0}, "structure_from_the_learned_potentials": {"cell_angstrom": [10.5, 10.5, 29.0], "elements": "Si O Si O O O O O O Si O O Si O O O Si O O O Si O O O Si O O O O O Si O Si Si Si Si Si Si O O O O O Si Si O O O Si O O Si O Si Si O O Si O Si O O O O Si O O O O O Si O O Hf O O O O O O O O Hf Hf O Hf O O Hf O O O O O O O O O Hf Hf Hf Hf Hf Hf Hf O Hf O O O O O Hf Hf Hf Hf O O O Hf O O O Hf O O O Hf O O O O O Hf Hf O O O O Hf O Hf O O Pr O O Pr Pr Pr Sr Sr O O O O O O O Pr O Pr O", "tags": "0010100110000100011111110000010100001110001101101101011001100100011011102112212211121121212121122212121112211112112122112222112222121221121212211111111111111111111", "positions_angstrom": [[4.132, 8.754, 5.727], [2.688, 8.373, 5.025], [10.069, 6.55, 13.355], [7.721, 10.191, 6.088], [6.723, 8.944, 13.356], [3.812, 10.216, 6.335], [1.936, 1.716, 5.845], [4.058, 4.045, 10.101], [3.628, 10.126, 9.946], [5.612, 3.394, 6.439], [0.353, 2.418, 7.935], [10.269, 0.332, 6.441], [8.254, 7.881, 8.262], [9.461, 2.557, 10.129], [8.756, 3.938, 7.697], [3.432, 5.638, 8.145], [9.342, 2.672, 8.529], [4.859, 6.825, 13.506], [2.21, 9.134, 11.893], [8.159, 0.951, 11.845], [3.456, 8.862, 10.902], [6.573, 3.667, 10.707], [2.581, 1.981, 10.586], [1.218, 6.476, 9.658], [0.407, 1.832, 6.397], [3.043, 1.366, 8.115], [9.001, 9.326, 8.245], [4.945, 4.82, 6.016], [0.233, 7.231, 5.346], [0.87, 6.14, 12.416], [9.237, 6.753, 5.785], [3.427, 7.626, 9.876], [8.638, 3.799, 6.07], [2.546, 6.866, 8.77], [3.883, 5.871, 6.59], [1.753, 7.31, 5.872], [0.586, 5.616, 10.868], [9.568, 1.657, 11.495], [5.1, 1.658, 9.89], [9.83, 2.774, 5.57], [2.514, 5.866, 5.695], [5.71, 3.415, 8.043], [3.247, 3.771, 12.54], [2.799, 3.534, 11.014], [7.04, 8.724, 5.869], [6.852, 6.675, 11.86], [2.446, 0.992, 13.137], [8.46, 1.379, 8.051], [5.475, 3.284, 9.658], [0.287, 0.566, 11.549], [4.424, 7.41, 6.615], [9.272, 3.627, 13.85], [5.634, 8.903, 5.065], [8.37, 6.822, 11.192], [1.37, 10.413, 12.62], [9.16, 6.843, 7.408], [8.917, 5.226, 5.357], [3.558, 1.173, 9.608], [8.005, 7.56, 9.807], [3.354, 1.25, 6.546], [6.888, 8.104, 7.391], [10.284, 3.512, 15.1], [7.098, 3.296, 5.774], [4.581, 2.198, 6.035], [8.854, 0.055, 7.201], [9.435, 5.634, 10.735], [5.27, 0.938, 14.664], [1.863, 7.658, 7.492], [4.906, 8.73, 11.674], [1.342, 4.199, 10.738], [5.861, 7.767, 12.7], [8.114, 7.74, 5.122], [9.322, 1.547, 23.921], [9.437, 3.156, 19.843], [7.674, 1.131, 16.264], [6.512, 1.544, 23.971], [9.322, 5.049, 23.918], [8.162, 10.151, 18.334], [1.582, 3.296, 22.159], [4.078, 8.545, 23.922], [5.595, 1.599, 19.769], [8.66, 5.07, 20.252], [4.196, 0.126, 16.294], [0.117, 10.294, 23.547], [2.844, 5.096, 20.327], [4.48, 3.228, 19.946], [4.073, 1.552, 23.917], [8.441, 3.044, 18.15], [7.95, 1.546, 22.448], [5.431, 8.438, 19.502], [4.114, 6.795, 21.962], [5.523, 0.093, 17.791], [9.328, 8.547, 23.921], [5.369, 6.261, 16.642], [8.178, 8.522, 20.376], [4.07, 5.049, 23.922], [6.512, 5.045, 23.972], [4.107, 3.302, 21.962], [9.303, 6.97, 19.758], [5.367, 6.796, 23.548], [7.193, 1.426, 18.299], [2.701, 5.047, 22.446], [1.994, 5.143, 18.467], [4.659, 4.479, 16.873], [4.367, 6.78, 19.912], [6.833, 3.296, 22.158], [0.119, 6.796, 23.543], [0.364, 10.062, 18.067], [3.088, 1.526, 20.277], [2.647, 5.008, 16.462], [8.142, 1.521, 20.276], [9.359, 3.295, 21.964], [6.474, 2.334, 15.381], [1.68, 8.493, 18.6], [7.949, 5.046, 22.447], [4.397, 10.296, 19.761], [9.362, 10.294, 21.964], [1.263, 5.046, 23.969], [3.37, 3.437, 18.298], [9.524, 10.2, 19.8], [1.262, 1.545, 23.975], [6.519, 8.547, 23.973], [6.836, 10.295, 22.155], [5.362, 3.296, 23.545], [2.986, 8.593, 20.323], [4.842, 3.773, 15.03], [6.838, 6.797, 22.161], [5.37, 10.294, 23.546], [1.586, 10.296, 22.159], [4.112, 10.293, 21.964], [1.68, 8.382, 16.523], [9.362, 6.797, 21.961], [0.207, 8.515, 20.039], [2.705, 8.547, 22.448], [2.698, 1.546, 22.448], [5.914, 2.896, 17.256], [5.3, 5.042, 19.401], [1.588, 6.798, 22.153], [3.164, 6.904, 18.332], [0.113, 3.295, 23.548], [8.428, 7.05, 17.922], [7.954, 8.546, 22.449], [1.269, 8.544, 23.97], [0.118, 1.465, 19.961], [2.189, 2.838, 14.392], [0.585, 9.832, 13.909], [9.956, 2.763, 12.662], [3.227, 7.108, 15.339], [6.553, 8.29, 17.468], [1.638, 1.602, 18.288], [5.622, 4.606, 12.711], [9.428, 5.03, 16.864], [4.575, 8.809, 15.85], [2.636, 1.367, 16.11], [9.202, 7.569, 12.387], [3.097, 10.114, 18.232], [7.685, 3.227, 14.055], [0.537, 6.538, 18.514], [0.497, 3.818, 18.599], [10.238, 9.206, 15.791], [9.106, 5.22, 13.498], [6.145, 0.381, 12.334], [10.406, 7.044, 14.828]]}, "structure_after_r2SCAN": {"cell_angstrom": [10.5, 10.5, 29.0], "elements": "Si O Si O O O O O O Si O O Si O O O Si O O O Si O O O Si O O O O O Si O Si Si Si Si Si Si O O O O O Si Si O O O Si O O Si O Si Si O O Si O Si O O O O Si O O O O O Si O O Hf O O O O O O O O Hf Hf O Hf O O Hf O O O O O O O O O Hf Hf Hf Hf Hf Hf Hf O Hf O O O O O Hf Hf Hf Hf O O O Hf O O O Hf O O O Hf O O O O O Hf Hf O O O O Hf O Hf O O Pr O O Pr Pr Pr Sr Sr O O O O O O O Pr O Pr O", "tags": "0010100110000100011111110000010100001110001101101101011001100100011011102112212211121121212121122212121112211112112122112222112222121221121212211111111111111111111", "positions_angstrom": [[4.132, 8.754, 5.727], [2.688, 8.373, 5.025], [10.1, 6.593, 13.34], [7.721, 10.191, 6.088], [6.791, 8.8, 13.23], [3.812, 10.216, 6.335], [1.936, 1.716, 5.845], [4.191, 4.087, 10.164], [3.608, 10.165, 10.017], [5.612, 3.394, 6.439], [0.353, 2.418, 7.935], [10.269, 0.332, 6.441], [8.254, 7.881, 8.262], [9.513, 2.537, 10.114], [8.756, 3.938, 7.697], [3.432, 5.638, 8.145], [9.342, 2.672, 8.529], [4.898, 6.694, 13.361], [2.222, 9.008, 11.874], [8.284, 0.926, 11.85], [3.473, 8.831, 10.876], [6.718, 3.577, 10.638], [2.612, 2.075, 10.555], [1.227, 6.546, 9.667], [0.407, 1.832, 6.397], [3.043, 1.366, 8.115], [9.001, 9.326, 8.245], [4.945, 4.82, 6.016], [0.233, 7.231, 5.346], [0.927, 6.26, 12.414], [9.237, 6.753, 5.785], [3.485, 7.648, 9.798], [8.638, 3.799, 6.07], [2.546, 6.866, 8.77], [3.883, 5.871, 6.59], [1.753, 7.31, 5.872], [0.65, 5.678, 10.89], [9.69, 1.59, 11.438], [5.114, 1.65, 9.879], [9.83, 2.774, 5.57], [2.514, 5.866, 5.695], [5.71, 3.415, 8.043], [3.348, 3.772, 12.571], [2.894, 3.595, 11.039], [7.04, 8.724, 5.869], [6.894, 6.551, 11.772], [2.607, 0.87, 12.987], [8.46, 1.379, 8.051], [5.546, 3.261, 9.652], [0.392, 0.477, 11.415], [4.424, 7.41, 6.615], [9.574, 3.58, 13.741], [5.634, 8.903, 5.065], [8.417, 6.77, 11.153], [1.439, 10.353, 12.542], [9.16, 6.843, 7.408], [8.917, 5.226, 5.357], [3.558, 1.197, 9.615], [8.029, 7.545, 9.799], [3.354, 1.25, 6.546], [6.888, 8.104, 7.391], [10.659, 3.479, 14.937], [7.098, 3.296, 5.774], [4.581, 2.198, 6.035], [8.854, 0.055, 7.201], [9.506, 5.611, 10.714], [5.604, 0.757, 14.494], [1.863, 7.658, 7.492], [4.944, 8.651, 11.595], [1.468, 4.304, 10.766], [5.9, 7.656, 12.578], [8.114, 7.74, 5.122], [9.851, 1.342, 23.728], [9.905, 2.95, 19.64], [8.125, 0.889, 16.034], [7.042, 1.34, 23.778], [9.852, 4.844, 23.725], [8.688, 9.924, 18.059], [2.112, 3.091, 21.966], [4.607, 8.341, 23.729], [6.098, 1.375, 19.572], [9.133, 4.864, 20.059], [4.571, -0.064, 16.143], [0.646, 10.089, 23.354], [3.336, 4.911, 20.133], [5.01, 3.016, 19.759], [4.602, 1.347, 23.724], [8.906, 2.826, 17.946], [8.48, 1.342, 22.255], [5.908, 8.215, 19.263], [4.643, 6.59, 21.769], [5.987, -0.095, 17.573], [9.858, 8.343, 23.728], [5.796, 6.056, 16.464], [8.67, 8.36, 20.199], [4.599, 4.844, 23.729], [7.041, 4.84, 23.779], [4.637, 3.098, 21.769], [9.758, 6.783, 19.571], [5.896, 6.591, 23.355], [7.684, 1.202, 18.085], [3.231, 4.842, 22.253], [2.434, 4.923, 18.295], [5.105, 4.257, 16.704], [4.832, 6.568, 19.704], [7.362, 3.092, 21.965], [0.649, 6.591, 23.35], [0.859, 9.936, 17.961], [3.618, 1.32, 20.104], [3.056, 4.761, 16.3], [8.618, 1.288, 20.059], [9.888, 3.09, 21.771], [6.877, 2.105, 15.223], [2.135, 8.295, 18.415], [8.479, 4.842, 22.254], [4.906, 10.075, 19.574], [9.891, 10.09, 21.771], [1.793, 4.842, 23.776], [3.852, 3.229, 18.14], [10.001, 10.016, 19.617], [1.792, 1.34, 23.782], [7.048, 8.343, 23.78], [7.366, 10.09, 21.962], [5.892, 3.092, 23.352], [3.49, 8.368, 20.133], [5.238, 3.536, 14.893], [7.367, 6.593, 21.968], [5.899, 10.09, 23.353], [2.115, 10.092, 21.966], [4.642, 10.088, 21.772], [2.0, 8.188, 16.372], [9.892, 6.593, 21.768], [0.682, 8.317, 19.847], [3.234, 8.342, 22.255], [3.228, 1.342, 22.255], [6.387, 2.695, 17.095], [5.788, 4.838, 19.208], [2.118, 6.593, 21.96], [3.603, 6.694, 18.114], [0.642, 3.09, 23.355], [8.846, 6.906, 17.777], [8.484, 8.342, 22.256], [1.799, 8.34, 23.778], [0.585, 1.282, 19.856], [2.39, 2.653, 14.354], [0.609, 9.917, 13.85], [10.206, 2.692, 12.557], [3.614, 6.891, 15.332], [6.956, 8.121, 17.215], [2.163, 1.416, 18.233], [5.79, 4.478, 12.646], [9.784, 4.944, 16.701], [4.976, 8.629, 15.716], [2.981, 1.156, 16.007], [9.194, 7.548, 12.355], [3.575, 9.904, 18.069], [8.028, 3.145, 14.024], [0.973, 6.304, 18.368], [0.971, 3.574, 18.422], [10.478, 9.216, 15.831], [9.293, 5.163, 13.446], [6.237, 0.239, 12.205], [10.293, 7.085, 14.841]]}, "notes_on_the_results": {"known_limit": "Where our DFT code holds a lanthanide's 4f shell in the core, it uses pslibrary's PAW files with an added f projector. That projector was set by agreement with VASP, so a repeat in VASP isn't wholly independent. "}, "run_times": ["melt and quench of 2 cells with the learned potential PET-MAD, 64 runs (163 atoms): 2,326 to 5,967 s each on 4 vCPUs (AMD EPYC, Intel Xeon).", "r²SCAN relaxation in our DFT code, 128 runs (163 atoms): 181 to 1,067 s each on 16 vCPUs (AMD EPYC, Intel Xeon).", "HSE06 single point in our DFT code, 4 runs (163 atoms): 485 to 1,467 s each on 16 vCPUs (AMD EPYC, Intel Xeon)."]}